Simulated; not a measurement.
{"formula": "Ca5PtAu2", "space_group": "Pbam", "property": "orbital make-up of the electronic states", "method": {"name": "r²SCAN, with Löwdin's projections of the states", "program": "our DFT code", "known_error": "In our tests on 61 crystals, our DFT code and VASP agreed within 0.05 eV on a centre and 1 point on a share nine times in ten, but another choice of orbitals often changes a share by 10 to 60% of itself, and typically moves a centre by 0.1 eV, or by 0.3 for an early metal's d and 0.7 for a metal's p."}, "notes": ["Our DFT code projects the states on free atoms' orbitals, made orthogonal by Löwdin's method, and our own script averages over energy, so counts and shares are approximate.", "A shell's centre is the mean energy of the middle 80% of its filled states, over all its element's atoms, and its marks are the means around their 10% and 90% points. Its count includes its share of the bonds, so a formally empty shell has one too.", "Energies are from the Fermi level, and states are counted down to −12 eV. A shell may have gaps between its marks, so its centre is a mean and needn't be a level. Weight in a distant band can pull a mark far out, and the centre too.", "Densities of states are of both spins, and are converged to about 5%, except beside narrow peaks and in dips. Those at the Fermi level are averaged over about 0.1 eV, so beside a steep edge they take in its tail.", "The empty d shell of Ca is projected on for the shares, and not for the counts.", "The d shell of Ca is wide enough to take in part of the neighbours' states, so its weight at the Fermi level can be too high.", "These states are calculated without spin–orbit coupling, which would split Au 5d and Pt 5d."], "caution": "Some of these results are doubtful; see the notes after them.", "structure": {"cell": {"a": 7.779, "b": 12.602, "c": 4.472}, "sites": [["Ca", "2a", 0, 0, 0], ["Ca", "4g", 0.1632, 0.2991, 0], ["Ca", "4h", 0.1734, 0.5897, 0.5], ["Pt", "2c", 0, 0.5, 0], ["Au", "4h", 0.0449, 0.8299, 0.5]], "relaxed_in": "r²SCAN", "starting_structure": "a calculated one from the Alexandria database"}, "values": {"filled_shells": {"Pt 5d": {"electrons_per_atom": 9.6, "centre_eV": -3.2, "lower_mark_eV": -3.4, "upper_mark_eV": -3.0}, "Au 5d": {"electrons_per_atom": 9.9, "centre_eV": -4.75, "lower_mark_eV": -5.0, "upper_mark_eV": -4.5}}, "states_at_the_fermi_level_per_eV_per_atom": 0.5, "mean_states_per_eV_per_atom_in_ranges_from_the_fermi_level": {"−1.5 to 0 eV": 0.43, "−0.3 to 0 eV": 0.41, "0 to 0.3 eV": 0.53, "0 to 1.5 eV": 0.8}, "shares_at_the_fermi_level_percent": {"Ca 3d": 48, "Au 5d": 1, "Pt 5d": 1, "the rest": 49}, "states_at_the_fermi_level_per_eV_per_atom_of_its_element": {"Ca 3d": 0.39, "Pt 5d": 0.055, "Au 5d": 0.03}}, "ground_state": {"method": "r²SCAN", "program": "our DFT code", "energy_above_hull_meV_per_atom": 24, "magnetic_order": "none"}, "notes_on_the_results": {"notes": ["Within 1.5 eV of the Fermi level the density of states, per eV and atom and averaged over about 0.1 eV, is highest (1.10) at +1.45 eV. Within 1.5 eV of the Fermi level it is lowest (0.32) at −0.55 eV.", "The rest of the states lies in shells that aren't named, such as most elements' outer s, or in no orbital, as between the atoms. At the Fermi level it is so large that the named shells are a poor description. Most metals' empty p shells aren't projected on, so their neighbours' counts and shares take in part of that weight."]}, "run_times": {"this_property": ["Our DFT code, r²SCAN single point with density of states, 2 runs (16 atoms, 120 k-points, 810-point k-mesh for the density of states): 49 to 78 s each on 16 vCPUs (AMD EPYC).", "Of these, the runs added for the analysis of the shells (methods run: r²SCAN) used 21 vCPU-minutes.", "Of these, the runs added for the analysis of the Fermi level (methods run: r²SCAN) used 13 vCPU-minutes.", "A calculation may also rest on runs that weren't added for it."]}}